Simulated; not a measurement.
{"material": "amorphous SiO₂/largely crystalline HfO₂ with an oxide layer of 50% Po and 50% Ta", "family": "dipole layers between amorphous silica and largely crystalline hafnia", "design": {"dopant": "Po", "codopant": "Ta", "share": 50}, "added_cations_1e14_per_cm2": {"Po": 3.63, "Ta": 3.63}, "method": "Learned potentials made this structure. NEP89 quenched the two films, and PET-MAD relaxed them, and then, with every mass set to 25 u, melted the middle of the stack at 5000 K, held it at 3200 K for 4.5 ps, cooled it to 1400 K in 9 ps and then to 100 K, and relaxed it. r²SCAN at 500 eV (PAW, Γ point, dipole correction) then relaxed it for up to 12 steps, towards 0.12 eV/Å. Atoms tagged 0 stayed where the potentials put them, and those tagged 2 moved as one body. The undoped stacks' and crystalline oxides' values were calculated beforehand in the DFT code, with the same PAW files. A threshold shift is the vacuum step of a blank, which is the same stack with a layer of HfO₂, less this stack's.", "check_against_measurements": "This method missed its check: for six elements, differences between mean shifts were 0.32 V off, where 0.25 was allowed and predicting no change gives 0.44. That supports a large change's direction, and not its size. The other quantities are unchecked. No measured shift was compared for Po.", "limits": "There is no silicon channel, gate metal or fixed charge, and the layer was put at the interface by hand. The potentials have no explicit long-range electrostatics. PET-MAD's energies favour large dipoles more than r²SCAN's do, so it probably exaggerates differences between layers. The slab's free faces can set its gap. The melt's height is fixed by an assumed volume for each oxide, which the added thickness mostly repeats.", "note": "This is one small glass. Its step scatters from glass to glass by 0.6 to 1.2 V, depending on the layer, so only the mean of many is a prediction. A state's shares are as the DFT code divides it among the atoms, and another division would give other shares.", "zero_of_the_shifts": "The blank only adds HfO₂ to HfO₂, which should shift nothing, yet its vacuum step lies 0.26 ± 0.05 V from that of the stack with no layer, for an unknown cause. So the zero of these shifts is unsure by about that much, and those from the blank were mostly more negative than the measured ones.", "threshold_shift_of_all_cells_V": {"mean": -0.796, "standard_error": 0.076, "cells": 125, "mean_from_the_stack_with_no_layer": -0.512}, "r2SCAN": {"vacuum_step_hafnia_less_silica_eV": -0.278, "slab_gap_eV": 3.078, "highest_filled_state_shares": {"O": 0.95, "Si": 0.0, "Hf": 0.04, "Po": 0.0, "Ta": 0.0}, "lowest_empty_state_shares": {"O": 0.48, "Si": 0.01, "Hf": 0.05, "Po": 0.43, "Ta": 0.03}, "threshold_shift_V": -1.366, "largest_force_left_eV_per_angstrom": 0.378, "dopants": {"Po": {"effective_coordination_number": 3.3, "oxygen_bond_angstrom": 2.051, "share_of_its_oxygens_on_Si": 0.08, "share_of_its_oxygens_on_Hf": 0.83}, "Ta": {"effective_coordination_number": 4.86, "oxygen_bond_angstrom": 1.925, "share_of_its_oxygens_on_Si": 0.4, "share_of_its_oxygens_on_Hf": 0.5}}, "Si_O_Si_bridges": 40, "oxygens_on_one_Si": 15, "O_O_bonds": 0}, "structure_from_the_learned_potentials": {"cell_angstrom": [10.5, 10.5, 30.0], "elements": "O O O O O O Si Si Si O O O Si O Si Si Si Si O O O O O Si O O O Si O O Si O O O Si O O O Si O O Si O O O O O Si Si O Si O O O O O Si O O Si O Si O Si Si Si O O Si O O O O Hf Hf O Hf Hf O O Hf O O O Hf O O O O O O O Hf O Hf O O O O O Hf Hf O O O Hf Hf Hf O Hf O Hf O O O Hf O Hf O O O O O Hf O O O O O Hf O O Hf O Hf O O O Hf O O Hf Hf O O Po O Ta Po O Ta O O O O Ta Po O O Ta O O O O Po O O O O O", "tags": "11001100000011010001100001110101101101101100000100001011100001010101011112222112122221212122212121222122211211112112121221211112221211111111221211111111111111111111111111", "positions_angstrom": [[10.095, 8.512, 10.532], [3.199, 5.816, 10.97], [2.245, 6.961, 6.103], [9.739, 0.756, 5.317], [2.414, 1.612, 11.479], [6.059, 7.885, 12.342], [4.377, 3.445, 6.885], [8.325, 4.834, 6.665], [2.793, 5.748, 7.032], [3.972, 4.904, 6.252], [1.731, 2.239, 8.955], [9.006, 8.667, 5.644], [9.901, 2.276, 15.24], [2.175, 0.678, 14.015], [6.05, 4.673, 8.893], [9.44, 1.825, 12.39], [5.438, 9.182, 6.721], [8.047, 7.608, 6.442], [8.058, 1.578, 7.088], [2.213, 4.451, 12.904], [4.152, 8.107, 10.446], [2.16, 9.079, 7.854], [0.265, 2.458, 6.893], [9.608, 6.411, 8.676], [4.755, 3.789, 8.445], [6.915, 3.766, 9.882], [6.233, 6.858, 15.21], [0.259, 9.815, 11.237], [3.973, 8.956, 6.046], [8.922, 7.407, 12.556], [6.451, 1.424, 6.965], [8.194, 2.508, 11.692], [0.878, 2.833, 14.869], [10.213, 9.863, 7.524], [9.95, 7.07, 11.401], [7.38, 5.042, 12.073], [1.187, 9.284, 5.446], [5.535, 6.017, 9.613], [5.408, 2.996, 13.758], [9.506, 5.06, 7.778], [9.422, 6.071, 10.227], [2.339, 5.983, 12.359], [5.422, 9.258, 8.364], [1.712, 4.614, 7.503], [3.032, 2.526, 6.771], [6.487, 8.022, 6.315], [5.645, 2.652, 6.253], [4.031, 6.62, 9.831], [9.346, 2.083, 6.227], [3.34, 6.514, 8.344], [2.411, 8.58, 6.318], [6.914, 4.845, 7.512], [0.279, 2.688, 12.322], [8.411, 7.38, 8.05], [1.104, 10.267, 9.829], [9.16, 1.567, 13.972], [2.3, 1.123, 9.961], [0.404, 7.352, 8.447], [8.251, 6.157, 5.728], [1.647, 2.975, 7.526], [6.047, 0.08, 6.162], [5.032, 8.874, 11.612], [5.942, 1.275, 8.498], [7.041, 3.602, 11.472], [10.173, 9.781, 5.903], [5.208, 0.063, 9.31], [8.738, 3.546, 5.743], [5.722, 10.133, 10.783], [0.667, 8.96, 8.468], [6.199, 1.675, 14.365], [1.58, 6.42, 17.114], [3.956, 6.392, 20.044], [9.395, 7.942, 16.65], [2.038, 4.481, 23.151], [9.035, 4.475, 23.157], [0.286, 0.34, 22.859], [0.291, 7.065, 24.252], [7.357, 8.425, 20.435], [5.499, 9.06, 20.972], [7.289, 5.59, 22.872], [7.383, 8.035, 16.892], [7.289, 0.341, 22.866], [5.54, 5.921, 24.683], [0.27, 3.062, 22.668], [3.787, 1.812, 24.252], [1.07, 8.645, 15.0], [2.036, 0.672, 24.669], [7.331, 9.044, 18.544], [5.534, 3.109, 24.637], [2.023, 9.549, 21.101], [2.046, 8.365, 24.615], [3.805, 8.314, 22.664], [0.282, 1.813, 24.251], [5.07, 0.913, 16.975], [3.796, 7.067, 24.252], [9.679, 0.404, 11.632], [9.042, 8.362, 24.629], [0.19, 9.849, 18.846], [2.042, 5.925, 24.675], [2.029, 3.112, 24.618], [5.541, 9.727, 23.148], [2.013, 5.762, 19.173], [9.038, 0.667, 24.677], [3.79, 0.341, 22.857], [5.546, 8.363, 24.627], [7.412, 4.723, 15.884], [3.933, 9.713, 17.572], [5.54, 4.476, 23.16], [9.03, 1.959, 20.387], [3.872, 1.638, 20.652], [1.941, 1.827, 20.809], [5.414, 5.174, 19.462], [5.532, 0.666, 24.675], [0.767, 2.309, 18.53], [7.04, 9.637, 15.688], [7.285, 1.813, 24.259], [3.83, 2.795, 14.066], [9.037, 9.726, 23.15], [4.184, 2.987, 19.152], [9.044, 5.919, 24.681], [3.795, 3.062, 22.671], [5.953, 3.426, 16.826], [3.793, 5.589, 22.867], [0.192, 8.7, 20.514], [3.684, 8.914, 15.472], [2.373, 0.406, 17.039], [1.882, 4.49, 20.816], [9.028, 3.11, 24.635], [7.283, 3.06, 22.674], [2.039, 9.731, 23.144], [8.935, 9.576, 21.089], [0.287, 5.588, 22.866], [3.578, 8.434, 20.435], [9.964, 1.024, 16.305], [0.416, 3.09, 20.451], [8.96, 4.395, 21.055], [2.888, 7.032, 13.489], [5.23, 7.949, 17.299], [8.725, 5.507, 19.339], [5.662, 4.2, 21.112], [0.285, 8.312, 22.666], [7.293, 7.067, 24.259], [7.263, 6.56, 13.247], [7.295, 8.311, 22.669], [0.85, 6.508, 11.929], [0.256, 6.899, 15.632], [1.5, 7.197, 20.307], [2.004, 2.563, 13.233], [6.937, 1.08, 16.156], [5.677, 3.02, 12.155], [2.476, 9.364, 13.846], [7.678, 5.945, 17.472], [0.096, 4.851, 18.988], [6.028, 4.376, 14.369], [2.972, 8.343, 18.521], [7.396, 2.78, 20.677], [4.22, 6.918, 15.805], [1.255, 9.308, 12.34], [3.946, 0.023, 19.462], [0.681, 0.694, 17.717], [3.997, 9.491, 12.696], [3.646, 0.49, 9.404], [8.501, 5.865, 14.727], [9.248, 7.311, 19.971], [4.014, 3.03, 17.128], [3.957, 5.095, 17.748], [6.006, 1.556, 20.706], [7.26, 3.91, 19.127], [6.818, 6.504, 19.948], [8.828, 3.313, 15.886]]}, "structure_after_r2SCAN": {"cell_angstrom": [10.5, 10.5, 30.0], "elements": "O O O O O O Si Si Si O O O Si O Si Si Si Si O O O O O Si O O O Si O O Si O O O Si O O O Si O O Si O O O O O Si Si O Si O O O O O Si O O Si O Si O Si Si Si O O Si O O O O Hf Hf O Hf Hf O O Hf O O O Hf O O O O O O O Hf O Hf O O O O O Hf Hf O O O Hf Hf Hf O Hf O Hf O O O Hf O Hf O O O O O Hf O O O O O Hf O O Hf O Hf O O O Hf O O Hf Hf O O Po O Ta Po O Ta O O O O Ta Po O O Ta O O O O Po O O O O O", "tags": "11001100000011010001100001110101101101101100000100001011100001010101011112222112122221212122212121222122211211112112121221211112221211111111221211111111111111111111111111", "positions_angstrom": [[10.097, 8.476, 10.562], [3.155, 5.807, 10.947], [2.245, 6.961, 6.103], [9.739, 0.756, 5.317], [2.428, 1.59, 11.461], [6.035, 7.806, 12.278], [4.377, 3.445, 6.885], [8.325, 4.834, 6.665], [2.793, 5.748, 7.032], [3.972, 4.904, 6.252], [1.731, 2.239, 8.955], [9.006, 8.667, 5.644], [9.899, 2.251, 15.188], [2.165, 0.675, 13.991], [6.05, 4.673, 8.893], [9.459, 1.812, 12.328], [5.438, 9.182, 6.721], [8.047, 7.608, 6.442], [8.058, 1.578, 7.088], [2.216, 4.435, 12.892], [4.126, 8.101, 10.431], [2.16, 9.079, 7.854], [0.265, 2.458, 6.893], [9.608, 6.411, 8.676], [4.755, 3.789, 8.445], [6.949, 3.734, 9.804], [6.124, 6.79, 15.136], [0.285, 9.77, 11.244], [3.973, 8.956, 6.046], [8.878, 7.362, 12.568], [6.451, 1.424, 6.965], [8.244, 2.457, 11.548], [0.875, 2.82, 14.818], [10.213, 9.863, 7.524], [9.919, 7.033, 11.422], [7.439, 4.986, 11.982], [1.187, 9.284, 5.446], [5.522, 5.995, 9.639], [5.455, 2.934, 13.646], [9.506, 5.06, 7.778], [9.421, 6.057, 10.219], [2.322, 5.97, 12.353], [5.422, 9.258, 8.364], [1.712, 4.614, 7.503], [3.032, 2.526, 6.771], [6.487, 8.022, 6.315], [5.645, 2.652, 6.253], [4.016, 6.609, 9.832], [9.346, 2.083, 6.227], [3.34, 6.514, 8.344], [2.411, 8.58, 6.318], [6.914, 4.845, 7.512], [0.301, 2.67, 12.264], [8.411, 7.38, 8.05], [1.104, 10.238, 9.823], [9.108, 1.645, 13.899], [2.302, 1.108, 9.943], [0.404, 7.352, 8.447], [8.251, 6.157, 5.728], [1.647, 2.975, 7.526], [6.047, 0.08, 6.162], [5.029, 8.846, 11.593], [5.942, 1.275, 8.498], [7.086, 3.551, 11.385], [10.173, 9.781, 5.903], [5.21, 0.06, 9.307], [8.738, 3.546, 5.743], [5.721, 10.113, 10.777], [0.667, 8.96, 8.468], [6.208, 1.589, 14.237], [1.315, 6.19, 17.039], [3.606, 6.237, 19.852], [9.341, 7.926, 16.516], [1.73, 4.366, 23.006], [8.727, 4.36, 23.013], [-0.022, 0.225, 22.715], [-0.017, 6.95, 24.108], [7.08, 8.338, 20.294], [5.2, 8.907, 20.786], [6.981, 5.476, 22.728], [7.32, 7.991, 16.776], [6.981, 0.226, 22.722], [5.232, 5.806, 24.539], [-0.038, 2.947, 22.524], [3.479, 1.697, 24.108], [1.146, 8.57, 15.032], [1.728, 0.557, 24.525], [7.229, 9.008, 18.412], [5.227, 2.994, 24.492], [1.727, 9.425, 20.951], [1.738, 8.25, 24.471], [3.497, 8.199, 22.519], [-0.026, 1.698, 24.107], [5.071, 0.826, 16.885], [3.488, 6.952, 24.107], [9.717, 0.359, 11.654], [8.734, 8.247, 24.485], [0.005, 9.748, 18.689], [1.734, 5.81, 24.531], [1.722, 2.997, 24.474], [5.233, 9.612, 23.003], [1.672, 5.637, 19.079], [8.73, 0.552, 24.532], [3.483, 0.226, 22.713], [5.238, 8.248, 24.482], [7.391, 4.615, 15.835], [3.85, 9.725, 17.54], [5.233, 4.361, 23.015], [8.742, 1.856, 20.207], [3.605, 1.686, 20.537], [1.672, 1.721, 20.656], [5.137, 5.095, 19.337], [5.225, 0.552, 24.53], [0.528, 2.226, 18.404], [7.007, 9.546, 15.515], [6.977, 1.698, 24.115], [3.877, 2.777, 14.002], [8.729, 9.611, 23.006], [3.9, 2.96, 18.92], [8.736, 5.804, 24.536], [3.487, 2.948, 22.526], [5.978, 3.202, 16.592], [3.485, 5.474, 22.723], [-0.114, 8.647, 20.381], [3.723, 8.968, 15.423], [2.333, 0.45, 16.974], [1.581, 4.376, 20.726], [8.721, 2.995, 24.49], [6.975, 2.945, 22.53], [1.731, 9.616, 22.999], [8.636, 9.513, 20.941], [-0.02, 5.473, 22.722], [3.279, 8.327, 20.282], [9.958, 0.916, 16.138], [0.112, 2.968, 20.326], [8.642, 4.272, 20.934], [2.904, 7.012, 13.455], [5.198, 7.928, 17.257], [8.456, 5.423, 19.255], [5.322, 4.051, 20.959], [-0.023, 8.197, 22.522], [6.986, 6.952, 24.114], [7.204, 6.459, 13.201], [6.987, 8.196, 22.524], [0.806, 6.461, 11.98], [0.167, 6.862, 15.508], [1.177, 7.138, 20.065], [2.009, 2.546, 13.188], [6.909, 0.964, 16.013], [5.712, 2.963, 12.041], [2.502, 9.357, 13.85], [7.609, 5.9, 17.36], [-0.207, 4.697, 18.918], [6.107, 4.327, 14.216], [2.86, 8.259, 18.306], [7.113, 2.678, 20.522], [4.166, 6.944, 15.812], [1.283, 9.258, 12.335], [3.677, -0.007, 19.412], [0.598, 0.605, 17.619], [4.019, 9.472, 12.692], [3.646, 0.479, 9.386], [8.454, 5.818, 14.698], [8.957, 7.209, 19.917], [4.031, 2.939, 16.882], [4.124, 5.008, 17.356], [5.751, 1.439, 20.496], [6.962, 3.844, 18.983], [6.525, 6.42, 19.796], [8.852, 3.265, 15.901]]}, "run_times": ["melt and quench of 2 cells with the learned potential PET-MAD, 64 runs (170 atoms): 2,126 to 9,686 s each on 4 vCPUs (AMD EPYC, Intel Xeon).", "r²SCAN relaxation, 126 runs (170 atoms): 477 to 2,727 s each on 16 vCPUs (AMD EPYC, Intel Xeon).", "HSE06 single point, 4 runs (170 atoms): 732 to 1,342 s each on 16 vCPUs (AMD EPYC, Intel Xeon)."]}